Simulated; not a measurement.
{"formula": "Y5Sb4Te", "space_group": "I4/m", "property": "electric field gradients and quadrupole couplings", "method": {"name": "r²SCAN+rVV10", "program": "dft", "known_error": "In our tests on 74 crystals, 83 quadrupole couplings of various elements lay typically 10% from the measured ones, and within 25% four times in five, though small ones can be far off."}, "notes": ["The gradients are for atoms at rest. Vzz is the tensor's principal value of largest size. A coupling is the size of eQVzz/h, for the isotope's tabulated quadrupole moment Q (Stone, IAEA, INDC(NDS)-0833, 2021). A site's number counts its element's sites in the structure's order.", "Spin–orbit coupling is left out, which can move the gradients at and beside Sb and Te. In our tests it moved some heavy elements' by next to nothing, and Bi's in Bi₂Se₃ by over half."], "caution": "Some of these results are doubtful; see the notes after them.", "structure": {"cell": {"a": 9.766, "c": 6.171}, "sites": [["Y", "2a", 0, 0, 0], ["Y", "8h", 0.194, 0.3985, 0], ["Sb", "8h", 0.1018, 0.7017, 0], ["Te", "2b", 0, 0, 0.5]], "relaxed_in": "r²SCAN+rVV10", "starting_structure": "a guess, made by putting other elements into another crystal's structure, and relaxing or resizing it with learned potentials"}, "values": {"sites": {"Y1": {"Vzz_1e21_V_per_m2": 4.24, "asymmetry": 0.0}, "Y2": {"Vzz_1e21_V_per_m2": 2.27, "asymmetry": 0.04}, "Sb": {"Vzz_1e21_V_per_m2": -1.68, "asymmetry": 0.14, "Vzz_axis": "at right angles to c (towards a neighbouring Y)", "isotope": "121Sb", "quadrupole_coupling_size_MHz": 22.1, "highest_NQR_line_MHz": 6.6}, "Te": {"Vzz_1e21_V_per_m2": -1.56, "asymmetry": 0.0}}}, "ground_state": {"method": "r²SCAN+rVV10", "program": "dft", "energy_above_hull_meV_per_atom": 0, "magnetic_order": "none"}, "notes_on_the_results": {"notes": ["Among the atoms of Sb, Vzz lies along 2 different directions.", "By Löwdin's projections, Sb's p orbital along the axis of Vzz holds 1.35 electrons, and the two across it 1.34 each on average. These counts move charge from anions to cations, so they compare only between sites with like neighbours, and to about 0.03 electron. In our tests an imbalance of under 0.2 electron followed the gradient poorly.", "At Y1, Y2 and Te, a coarser mesh of k-points may change the gradient by up to a quarter, or by 0.04 × 10²¹ V/m² where it is small."]}, "run_times": {"this_property": ["r²SCAN+rVV10 single point with electric field gradients, 2 runs (10 atoms): 16 s (768 k-points) and 27 s (1,296 k-points) on 16 vCPUs (AMD EPYC).", "r²SCAN+rVV10 single point (10 atoms, 320 k-points): 14 s on 16 vCPUs (AMD EPYC).", "Together these used 15 vCPU-minutes."]}}